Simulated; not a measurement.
{"step": "CHCCHC* → CCHCC* + H*", "face": "Ir(211)", "about": "Part of a network of reactions for the thermal atomic layer deposition of Ir on itself. The slab was cut from the crystal at rev-vdW-DF2's lattice (a = 3.859 Å), and is 8.5 Å thick, with its lowest 50% of atoms held. It has (111) terraces three atoms wide, between (100) steps. In rev-vdW-DF2's tests of this slab with Cl, CO and an adatom, a finer k-mesh than the energies' moved an energy of adsorption by up to 0.008 eV (0.4%), a wider cell (where the site was the same) by 0.009 eV (0.5%), and more held layers by 0.02 eV (1.2%), where the percentages are of those energies' mean size.", "method": "Plane-wave PAW DFT in our DFT code. rev-vdW-DF2 made the structures and vibrations, from starts that learned potentials proposed, and r²SCAN+rVV10, optB88-vdW and RPBE are single points on those structures. optB88-vdW is close kin to rev-vdW-DF2, so their agreement shows little, and RPBE has no dispersion, so it binds large fragments too weakly. A star marks what is adsorbed. Each fragment is alone in its cell on a clean face, where a film that grows is crowded and rough. Energies are electronic, with no zero-point energy unless they say so. The slab is Ir72, with its lowest 36 atoms held, in a cell of 1.09 nm² by 25 Å, with a dipole correction. Its k-mesh is 2×2 shifted for structures and 3×3 shifted for energies, which are extrapolated from a Gaussian smearing of 0.2 eV. Each energy had a search for lower electronic states. rev-vdW-DF2's also tested for a magnet, and the other methods have spin only where it found one. Wavenumbers are with the slab held still, so by the reduced mass the stretch of a bond to one of its atoms is too low, by up to about half where that atom is much the lighter. Reactants and products are each at their lowest found, and apart, from runs that aren't among those timed here. Atoms count as bonded within 1.22 times the sum of their covalent radii plus 0.1 Å, and hollows of different stacking aren't told apart.", "search": "The learned potential PET-MAD began 18 scans and 40 guesses with the bonds half made, and refined the lowest, which it also tried at 24 other places. Another learned potential climbed from 32 copies of the lowest tops. DFT tried 3 of the lowest paths, and a lower one may exist. Moves between sites and conformers are taken to be faster than the step. One calculator jumped between all these structures, which is the likely cause of any warning on its trajectory's energy.", "known_errors": ["Against 15 barriers of small molecules on Ru, Rh, Ir and NiAl, derived from measurements (three are those of functionals that match molecular beams, one of them RPBE), the mean absolute error was 0.41 eV (46% of the mean size) in rev-vdW-DF2, 0.50 (55%) in r²SCAN+rVV10, 0.35 (39%) in optB88-vdW and 0.16 (18%) in RPBE. On average rev-vdW-DF2 put the 7 from the gas 0.56 eV (77%) too low, the 5 splittings on the surface 0.29 eV (31%) too low and the 3 recombinations 0.28 eV (22%) too high. In rev-vdW-DF2, 29 differences between them of over 0.2 eV (0.87 on average) were 58% off, and 86% had the right sign. So rev-vdW-DF2 missed our pass mark (0.2 eV and 25%, with differences under 50% off and 85% right in sign). RPBE met it. Trends between faces are barely tested. No measured case had a halogen, a precursor or a large ligand, or was on Mo or a silicide.", "A random 162 steps were searched again on PET-MAD alone, about three times as hard and from another seed. In rev-vdW-DF2 its top was over 0.1 eV lower (about 14% of a typical barrier) in 24, and that much higher in 11. Only 10 of the lower ones were converged saddles that lead to the products, and those were at most 0.5 eV lower.", "As a test of the program alone, VASP made r²SCAN+rVV10 single points on the same structures for 1099 steps of smaller fragments without spin. Its barriers differed from our DFT code's by a mean 0.004 eV (0.6% of their mean size), and by at most 0.03."], "outcome": "The top is a saddle that was converged on DFT's forces, with a negative curvature along its mode. DFT relaxations from its two sides gave the structures before and after it. Those could stop at 0.05 eV/Å, so either may be a shelf and no true minimum.", "top_above_the_reactants_eV": {"rev-vdW-DF2": 1.07, "r²SCAN+rVV10": 1.06, "optB88-vdW": 1.13, "RPBE": 1.13, "range": "0.07 eV, 6% of their mean size (0.07 eV without RPBE)"}, "reaction_energy_eV": {"rev-vdW-DF2": 0.13, "r²SCAN+rVV10": 0.03, "optB88-vdW": 0.19, "RPBE": 0.18, "range": "0.16 eV, 121% of their mean size (0.16 eV without RPBE)", "signs": "too near zero to tell"}, "rates": {"about": "By transition-state theory, at kT/h over the highest in free energy of the top and the two sides, with no tunnelling, diffusion or count of equivalent paths. Where two fragments meet, a constant is per site, and is to be multiplied by both coverages. The adsorbate's atoms vibrate harmonically on a rigid slab, with imaginary modes and those under 50 cm⁻¹ raised to that, which understates the entropy of what is loosely bound.", "°C": [200, 300, 400], "forward": {"rev-vdW-DF2_zero_point_change_to_the_top_eV": -0.15, "rev-vdW-DF2_prefactor_over_the_top_at_300_°C_per_s": "1.4e+13", "log10_rate_constant_per_s": {"rev-vdW-DF2": [3.2, 5.0, 6.3], "r²SCAN+rVV10": [3.3, 5.1, 6.4], "optB88-vdW": [2.6, 4.5, 5.8], "RPBE": [2.6, 4.5, 5.9], "range": [0.7, 0.6, 0.6], "range_without_RPBE": [0.7, 0.6, 0.6]}}, "backward": {"rev-vdW-DF2_zero_point_change_to_the_top_eV": -0.03, "rev-vdW-DF2_prefactor_over_the_top_at_300_°C_per_s": "1.0e+13", "log10_rate_constant_per_s": {"rev-vdW-DF2": [3.2, 4.9, 6.2], "r²SCAN+rVV10": [2.2, 4.2, 5.5], "optB88-vdW": [3.2, 4.9, 6.2], "RPBE": [3.2, 4.9, 6.2], "range": [1.0, 0.7, 0.7], "range_without_RPBE": [1.0, 0.7, 0.7]}}}, "in_rev-vdW-DF2": {"apart": {"CHCCHC*": "C to 3 Ir; C to 1 Ir (×2); C to 2 Ir", "CCHCC*": "C to 2 Ir (×2); C to 1 Ir; C to 3 Ir", "H*": "H to 2 Ir"}, "along_the_path": {"before": {"eV_against_the_top_on_the_structures_mesh": -1.06, "parting_C5–H6_Å": 1.1, "bonded": "C to 3 Ir; C to 1 Ir (×2); C to 2 Ir"}, "top": {"eV_against_the_top_on_the_structures_mesh": 0.0, "parting_C5–H6_Å": 1.5, "bonded": "C to 3 Ir; C to 1 Ir; C to 2 Ir (×2); H to 1 Ir"}, "after": {"eV_against_the_top_on_the_structures_mesh": -0.88, "parting_C5–H6_Å": 2.93, "bonded": "C to 3 Ir; C to 1 Ir; C to 2 Ir (×2); H to 2 Ir"}}, "at_the_top": {"bonds_to_the_slab_Å": {"C1–Ir(s)": [1.99, 2.03, 2.15], "C2–Ir(s)": [2.24], "C4–Ir(s)": [2.05, 2.49], "C5–Ir(s)": [1.99, 1.99], "H6–Ir(s)": [1.7]}, "own_bonds_Å": {"C1–C2": 1.44, "C2–H3": 1.09, "C2–C4": 1.44, "C4–C5": 1.41}, "bader_charge_e": -0.74, "bader_charges_e": {"C1": -0.37, "C2": -0.03, "H3": 0.08, "C4": -0.15, "C5": -0.3, "H6": 0.02}, "work_function_eV": {"clean": 5.53, "with_it": 5.17}, "d_band_centre_of_the_bonded_atoms_when_clean_eV": -2.08, "largest_move_of_a_slab_atom_Å": 0.19, "wavenumbers_cm-1": "922i 244 272 379 397 410 431 477 521 573 736 835 975 1125 1247 1343 1768 3042", "structure_Å": "C1 0.00 0.00 0.81; C2 -1.31 -0.27 1.34; H3 -1.69 0.20 2.26; C4 -2.11 -1.23 0.63; C5 -3.34 -1.89 0.82; H6 -4.45 -1.19 1.52; Ir(s) 0.88 -1.06 -0.63; Ir(s) -1.39 0.79 -0.63; Ir(s) 1.12 1.51 0.05; Ir(s) -1.63 -1.86 -1.26; Ir(s) -5.20 -1.81 0.12; Ir(s) -3.10 -3.72 0.08"}}, "run_times": ["a search for a fragment's poses with the learned potential PET-MAD (78 atoms): 685 s on 16 vCPUs (Intel Xeon).", "a search for a step's saddles with the learned potential PET-MAD (78 atoms): 474 s on 16 vCPUs (AMD EPYC).", "rev-vdW-DF2 search for a saddle and its ends in our DFT code, with the learned potential PET-MAD choosing the steps, 2 runs (78 atoms): 424 to 1,584 s each on 16 vCPUs (AMD EPYC, Intel Xeon).", "rev-vdW-DF2 relaxation of a slab in our DFT code (72 atoms): 37 s on 16 vCPUs (AMD EPYC).", "rev-vdW-DF2 single point on a slab in our DFT code, with a search for lower electronic states, 3 runs (72 to 78 atoms): 23 to 589 s each on 16 vCPUs (AMD EPYC).", "r²SCAN+rVV10 single point on a slab in our DFT code, with a search for lower electronic states, 2 runs (72 to 78 atoms): 120 to 214 s each on 16 vCPUs (AMD EPYC).", "optB88-vdW single point on a slab in our DFT code, with a search for lower electronic states, 2 runs (72 to 78 atoms): 48 to 68 s each on 16 vCPUs (AMD EPYC).", "RPBE single point on a slab in our DFT code, with a search for lower electronic states, 2 runs (72 to 78 atoms): 37 to 117 s each on 16 vCPUs (AMD EPYC, Intel Xeon).", "searches for saddles and their ends with a learned potential, and not DFT (78 atoms): 32 s on one shared H100.", "rev-vdW-DF2 force constants of an adsorbate by finite differences in our DFT code (78 atoms): 1,310 s on 16 vCPUs (Intel Xeon)."]}